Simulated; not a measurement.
{"formula": "AlPO4", "space_group": "P3_121", "property": "quasiparticle band gap", "method": {"name": "G₀W₀ from r²SCAN, without phonons or spin–orbit coupling", "program": "dft", "known_error": "In our tests on 11 crystals to which it gave over 7 eV, G₀W₀ from r²SCAN missed the measured band gap by 0.45 eV on average and by up to 0.9, and was too wide in all five oxides and too narrow in three of four fluorides."}, "notes": ["Excitons absorb light below this gap: by some tens of meV in a covalent semiconductor, by up to several tenths of an eV in an oxide, and by 1 to 4 eV where molecular ions or separate groups, such as NO₂⁻ or VO₄³⁻, hold them.", "The DFT code gives the quasiparticle levels, and our own scripts extrapolate them in plane waves and k-points and interpolate them onto a denser mesh of k-points."], "values": {"band_gap_eV": 9.7, "gap_type": "indirect, but nearly direct", "valence_top_at": "K", "conduction_bottom_at": "Γ", "least_direct_gap_eV": 9.79, "least_direct_gap_at": "Γ", "numerical_error_eV": 0.1, "quasiparticle_weight_at_valence_top": 0.82, "quasiparticle_weight_at_conduction_bottom": 0.88, "gap_between_the_same_states_in_r²SCAN_eV": 6.53, "gap_between_the_same_states_with_bare_exchange_eV": 16.3}, "measured": ["Measured on AlPO4 (phase not stated): optical gap 8.1 eV."], "structure": {"cell": {"a": 4.952, "c": 10.972}, "sites": [["Al", "3a", 0.4658, 0, "1/3"], ["P", "3b", 0.4659, 0, "5/6"], ["O", "6c", 0.1229, 0.7069, 0.2694], ["O", "6c", 0.1557, 0.7413, 0.7833]], "relaxed_in": "r²SCAN", "starting_structure": "a measured one from the Crystallography Open Database"}, "ground_state": {"method": "r²SCAN", "program": "dft", "energy_above_hull_meV_per_atom": 0, "band_gap_eV": 6.53, "magnetic_order": "none"}, "notes_on_the_results": {"notes": ["On 36 k-points, with the screening and the empty bands cut off at 100 eV, G₀W₀'s gap is an unconverged 9.06 eV. Extrapolating the mesh, from 9 and 36 points, changes that by −0.01 eV. Extrapolating the basis, by runs with harder PAW files and cutoffs of up to 260 eV on a coarser mesh, and by a remainder that is fitted to higher cutoffs in small cells, changes it by +0.65 eV. The numerical error is about ±0.10 eV, mostly from the basis.", "Leaving out phonons usually makes so wide a gap wider than the real one, but G₀W₀ itself can fall short here, and the two errors then partly cancel: against measured gaps with the phonons' narrowing removed, G₀W₀ from r²SCAN was 0.3 eV too narrow in MgO and 0.9 in LiF."]}, "run_times": {"this_property": ["G₀W₀@r²SCAN quasiparticle energies with their ground state, 4 runs (18 atoms): from 16 s (3 k-points, 577 bands, 100 eV screening cutoff) to 59 s (3 k-points, 1,182 bands, 165 eV screening cutoff) on 4 vCPUs (Intel Xeon), summing to 2.2 min.", "G₀W₀@r²SCAN quasiparticle energies with their ground state, 2 runs (18 atoms): 20 s (36 k-points, 577 bands, 100 eV screening cutoff) and 72 s (3 k-points, 2,279 bands, 260 eV screening cutoff) on 16 vCPUs (AMD EPYC).", "r²SCAN single point with band energies (18 atoms, 75 k-points, bands at 5 k-points): 6 s on 4 vCPUs (Intel Xeon 6975P-C).", "Together these used 34 vCPU-minutes."]}}